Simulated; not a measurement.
{"pair": "Ne–Ge", "atomic_numbers": [10, 32], "series": ["Short-range repulsion between Ne and another atom", "Short-range repulsion between Ge and another atom"], "about": "The energy of two neutral atoms as they're pushed together, over that of the separate atoms in the same method. It sets how an ion scatters and slows in plasma etching, sputtering and implantation. Each value is that of the lowest electronic state found with the nuclei at rest. A real collision can be too fast to stay in that state, and can eject electrons, and in a solid the neighbours change the last few eV.", "method": "All-electron calculations in PySCF, spin-unrestricted, with scalar relativity (spin-free X2C), Gaussian nuclei, density fitting and no spin–orbit coupling. The basis is Dyall's uncontracted all-electron triple-zeta one, to which we added even-tempered diffuse functions, and d and f functions in its gaps. It has no counterpoise correction. Of the functionals, r²SCAN is the main one, and only ωB97M-V has a term for dispersion.", "search": "At each distance r²SCAN searched the spins and the numbers of filled σ, π, δ and φ orbitals, in the like double-zeta basis, with real orbitals and the symmetry C2v. It moved one electron at a time, tried the neighbouring distances' configurations and orbitals, and tried opposite spins on the two atoms. The other methods ranked up to twelve of its configurations within 2 eV of its lowest, in that basis. Its own lowest few and each of theirs were then run in the triple-zeta basis, where each method gives its lowest. They all start from r²SCAN's orbitals, so they can miss a state that it puts higher or lacks, as where Hartree–Fock would part the two spins further, or slide into another of the same symmetry. No solution's stability was tested, so one may be a saddle point, and too high. For each free atom, up to eight within 2 eV were run in every method. A d-block atom was also run from every high-spin filling of its s and d orbitals, and of their hybrids. Under about 100 eV, Hartree–Fock then made a like search of its own for the pair, and gives the lower of its two results. MP2 and CCSD(T) weren't run on that search's states.", "correlated_methods": "CCSD(T) is unrestricted MP2 in the triple-zeta basis, plus the difference between CCSD(T) and MP2 in the double-zeta one, without its highest empty orbitals. For the pair it's the lowest over the configurations that are lowest in r²SCAN, ωB97M-V or MP2. A run with an amplitude over 0.6 has broken down, and isn't counted, for the pair or for an atom. CCSD(T) also needs the same Hartree–Fock determinant in both bases. So under 100 eV it isn't given where a jump in the difference between their MP2 correlation energies suggests otherwise, as at about 0.2% of points. MP2 and CCSD(T) correlate the outer 30 of the 42 electrons, and are given only at distances where a gap still lies between those and the rest. In MP2 tests of four heavy pairs that freeze shallow shells, that raised the repulsion by up to 4% at 20 to 110 eV, and by up to 16% at a few eV.", "formulas": "ZBL, Kr–C and Molière aren't calculations of this pair. They're the general screened Coulomb formulas that simulators of sputtering and implantation use, with the last two on Firsov's screening length, as in SDTrimSP's manual (Mutzke et al., report IPP 2019-02).", "numerical_checks": "A sample of 89 pairs was searched again, about twice as widely. Atoms with open d shells are the hardest to search, and there is one such atom in 39 of those pairs, and two in 14. Of the sample's 1845 distances, the second search was over 0.05 eV lower at 5 (at worst by 0.08 eV, for Mg–La at 2.2 Å, or 4% of its energy of 2.11 eV), and the first at 4 (at worst by 0.12 eV, for Br–Zr at 2 Å, or 7.1% of its energy of -1.67 eV). At 24 test geometries of 12 pairs, a much finer grid, exact integrals on the same density, and dropping fewer nearly dependent functions each moved r²SCAN's repulsion by at most 0.004 eV, and at most 0.7%.", "lab_check": "This sort of pair hasn't been checked against measurements, which we have only for pairs of noble gases. Pairs of noble gases missed our check against 26 curves of 14 pairs, which were fitted to the scattering of fast beams between 1954 and 1974, and mostly come from one review (Leonas, Sov. Phys. Usp. 15, 266 (1973)). At the middles of those curves, from 0.4 to 78 eV, r²SCAN's closest approach is off by a mean 5.4% (the mark was 5%, the signed mean is +3.7% and the worst 13%), CCSD(T)'s by 5.4% and the ZBL formula's by 9.7%. In its changes between pairs, of a mean 0.61 Å, r²SCAN is off by 21% (the mark was a third), with the right sign in 219 of the 222 over 0.1 Å.", "doubts": ["Some of these results are doubtful; see the notes after them."], "free_atoms_in_r²SCAN": {"Ne": {"spin": 0, "highest_filled_level_eV": -13.97}, "Ge": {"spin": 2, "highest_filled_level_eV": -4.69}}, "energies_eV": [{"distance_Å": 0.15, "r²SCAN": 10678.2, "LDA": 10666.6, "PBE0": 10676.2, "ωB97M-V": 10679.3, "Hartree–Fock": 10680.2, "MP2": 10680.4, "CCSD(T)": 10679.6, "ZBL": 10770.2, "Kr–C": 10856.8, "Molière": 10413.6}, {"distance_Å": 0.2, "r²SCAN": 6135.1, "LDA": 6124.5, "PBE0": 6133.2, "ωB97M-V": 6136.0, "Hartree–Fock": 6136.4, "MP2": 6136.2, "CCSD(T)": 6135.3, "ZBL": 6204.1, "Kr–C": 6306.3, "Molière": 6090.9}, {"distance_Å": 0.25, "r²SCAN": 3929.7, "LDA": 3920.0, "PBE0": 3929.1, "ωB97M-V": 3931.6, "Hartree–Fock": 3936.1, "MP2": 3933.3, "CCSD(T)": 3933.0, "ZBL": 3880.5, "Kr–C": 3994.3, "Molière": 3916.3}, {"distance_Å": 0.3, "r²SCAN": 2584.8, "LDA": 2577.2, "PBE0": 2584.0, "ωB97M-V": 2586.3, "Hartree–Fock": 2587.9, "MP2": 2587.2, "CCSD(T)": 2586.7, "ZBL": 2565.1, "Kr–C": 2675.7, "Molière": 2685.6}, {"distance_Å": 0.35, "r²SCAN": 1747.7, "LDA": 1741.5, "PBE0": 1747.1, "ωB97M-V": 1749.0, "Hartree–Fock": 1750.5, "MP2": 1749.3, "CCSD(T)": 1749.0, "ZBL": 1766.3, "Kr–C": 1864.4, "Molière": 1927.9}, {"distance_Å": 0.4, "r²SCAN": 1219.6, "LDA": 1214.1, "PBE0": 1219.3, "ωB97M-V": 1220.7, "Hartree–Fock": 1222.7, "MP2": 1220.9, "CCSD(T)": 1220.8, "ZBL": 1255.6, "Kr–C": 1338.2, "Molière": 1431.0}, {"distance_Å": 0.45, "r²SCAN": 875.7, "LDA": 870.6, "PBE0": 875.3, "ωB97M-V": 876.6, "Hartree–Fock": 878.4, "MP2": 876.9, "CCSD(T)": 876.7, "ZBL": 915.8, "Kr–C": 983.2, "Molière": 1088.7}, {"distance_Å": 0.5, "r²SCAN": 644.6, "LDA": 640.0, "PBE0": 644.1, "ωB97M-V": 645.3, "Hartree–Fock": 646.5, "MP2": 645.6, "CCSD(T)": 645.4, "ZBL": 682.4, "Kr–C": 736.5, "Molière": 843.8}, {"distance_Å": 0.6, "r²SCAN": 372.8, "LDA": 369.0, "PBE0": 372.3, "ωB97M-V": 373.2, "Hartree–Fock": 374.5, "MP2": 373.7, "CCSD(T)": 373.4, "ZBL": 398.4, "Kr–C": 432.9, "Molière": 527.4}, {"distance_Å": 0.7, "r²SCAN": 228.8, "LDA": 225.5, "PBE0": 228.7, "ωB97M-V": 229.6, "Hartree–Fock": 231.3, "MP2": 229.9, "CCSD(T)": 230.0, "ZBL": 245.0, "Kr–C": 267.2, "Molière": 341.8}, {"distance_Å": 0.8, "r²SCAN": 137.8, "LDA": 135.3, "PBE0": 137.8, "ωB97M-V": 138.5, "Hartree–Fock": 140.0, "MP2": 138.2, "CCSD(T)": 138.5, "ZBL": 156.5, "Kr–C": 171.3, "Molière": 226.9}, {"distance_Å": 0.9, "r²SCAN": 82.0, "LDA": 80.25, "PBE0": 82.11, "ωB97M-V": 82.6, "Hartree–Fock": 83.32, "MP2": 82.33, "CCSD(T)": 82.48, "ZBL": 103.0, "Kr–C": 113.1, "Molière": 153.2}, {"distance_Å": 1.0, "r²SCAN": 49.02, "LDA": 47.75, "PBE0": 49.19, "ωB97M-V": 49.56, "Hartree–Fock": 49.88, "MP2": 49.33, "CCSD(T)": 49.4, "ZBL": 69.4, "Kr–C": 76.49, "Molière": 104.9}, {"distance_Å": 1.1, "r²SCAN": 29.73, "LDA": 28.76, "PBE0": 29.93, "ωB97M-V": 30.21, "Hartree–Fock": 30.36, "MP2": 30.05, "CCSD(T)": 30.07, "ZBL": 47.7, "Kr–C": 52.68, "Molière": 72.52}, {"distance_Å": 1.2, "r²SCAN": 18.37, "LDA": 17.61, "PBE0": 18.58, "ωB97M-V": 18.79, "Hartree–Fock": 18.91, "MP2": 18.69, "CCSD(T)": 18.69, "ZBL": 33.35, "Kr–C": 36.82, "Molière": 50.58}, {"distance_Å": 1.3, "r²SCAN": 11.58, "LDA": 10.95, "PBE0": 11.78, "ωB97M-V": 11.94, "Hartree–Fock": 12.08, "MP2": 11.9, "CCSD(T)": 11.89, "ZBL": 23.67, "Kr–C": 26.04, "Molière": 35.52}, {"distance_Å": 1.4, "r²SCAN": 7.432, "LDA": 6.906, "PBE0": 7.629, "ωB97M-V": 7.751, "Hartree–Fock": 7.928, "MP2": 7.752, "CCSD(T)": 7.737, "ZBL": 17.03, "Kr–C": 18.59, "Molière": 25.09}, {"distance_Å": 1.5, "r²SCAN": 4.848, "LDA": 4.391, "PBE0": 5.031, "ωB97M-V": 5.121, "Hartree–Fock": 5.344, "MP2": 5.158, "CCSD(T)": 5.145, "ZBL": 12.41, "Kr–C": 13.38, "Molière": 17.82}, {"distance_Å": 1.6, "r²SCAN": 3.2, "LDA": 2.794, "PBE0": 3.365, "ωB97M-V": 3.43, "Hartree–Fock": 3.69, "MP2": 3.492, "CCSD(T)": 3.485, "ZBL": 9.153, "Kr–C": 9.685, "Molière": 12.71}, {"distance_Å": 1.8, "r²SCAN": 1.415, "LDA": 1.088, "PBE0": 1.539, "ωB97M-V": 1.573, "Hartree–Fock": 1.856, "MP2": 1.652, "CCSD(T)": 1.655, "ZBL": 5.137, "Kr–C": 5.155, "Molière": 6.54}, {"distance_Å": 2.0, "r²SCAN": 0.615, "LDA": 0.355, "PBE0": 0.704, "ωB97M-V": 0.717, "Hartree–Fock": 0.97, "MP2": 0.787, "CCSD(T)": 0.797, "ZBL": 2.994, "Kr–C": 2.786, "Molière": 3.407}, {"distance_Å": 2.2, "r²SCAN": 0.249, "LDA": 0.052, "PBE0": 0.311, "ωB97M-V": 0.312, "Hartree–Fock": 0.512, "MP2": 0.364, "CCSD(T)": 0.376, "ZBL": 1.801, "Kr–C": 1.524, "Molière": 1.793}, {"distance_Å": 2.4, "r²SCAN": 0.086, "LDA": -0.059, "PBE0": 0.127, "ωB97M-V": 0.122, "Hartree–Fock": 0.268, "MP2": 0.157, "CCSD(T)": 0.168, "ZBL": 1.112, "Kr–C": 0.841, "Molière": 0.951}, {"distance_Å": 2.6, "r²SCAN": 0.016, "LDA": -0.086, "PBE0": 0.045, "ωB97M-V": 0.037, "Hartree–Fock": 0.139, "MP2": 0.059, "CCSD(T)": 0.068, "ZBL": 0.701, "Kr–C": 0.467, "Molière": 0.508}], "closest_approach": {"about": "The turning point of a head-on collision with that energy in the centre-of-mass frame, by interpolating each method's energies.", "values": [{"energy_eV": 1, "distance_Å": {"r²SCAN": 1.884, "LDA": 1.817, "PBE0": 1.911, "ωB97M-V": 1.916, "Hartree–Fock": 1.991, "MP2": 1.936, "CCSD(T)": 1.938, "ZBL": 2.445, "Kr–C": 2.341, "Molière": 2.384}, "formulas'_errors_in_%_of_r²SCAN's_distance": {"ZBL": 29.8, "Kr–C": 24.3, "Molière": 26.5}, "of_the_methods_but_Hartree–Fock": {"spread_in_%_of_r²SCAN's_distance": 6.4, "against_ZBL": "all stop the atoms closer together"}}, {"energy_eV": 3, "distance_Å": {"r²SCAN": 1.616, "LDA": 1.584, "PBE0": 1.629, "ωB97M-V": 1.634, "Hartree–Fock": 1.658, "MP2": 1.64, "CCSD(T)": 1.639, "ZBL": 1.999, "Kr–C": 1.976, "Molière": 2.039}, "formulas'_errors_in_%_of_r²SCAN's_distance": {"ZBL": 23.7, "Kr–C": 22.3, "Molière": 26.2}, "of_the_methods_but_Hartree–Fock": {"spread_in_%_of_r²SCAN's_distance": 3.4, "against_ZBL": "all stop the atoms closer together"}}, {"energy_eV": 10, "distance_Å": {"r²SCAN": 1.333, "LDA": 1.32, "PBE0": 1.337, "ωB97M-V": 1.341, "Hartree–Fock": 1.344, "MP2": 1.34, "CCSD(T)": 1.34, "ZBL": 1.571, "Kr–C": 1.59, "Molière": 1.672}, "formulas'_errors_in_%_of_r²SCAN's_distance": {"ZBL": 17.9, "Kr–C": 19.3, "Molière": 25.4}, "of_the_methods_but_Hartree–Fock": {"spread_in_%_of_r²SCAN's_distance": 1.6, "against_ZBL": "all stop the atoms closer together"}}, {"energy_eV": 30, "distance_Å": {"r²SCAN": 1.098, "LDA": 1.092, "PBE0": 1.1, "ωB97M-V": 1.101, "Hartree–Fock": 1.102, "MP2": 1.1, "CCSD(T)": 1.1, "ZBL": 1.23, "Kr–C": 1.259, "Molière": 1.348}, "formulas'_errors_in_%_of_r²SCAN's_distance": {"ZBL": 12.0, "Kr–C": 14.6, "Molière": 22.8}, "of_the_methods_but_Hartree–Fock": {"spread_in_%_of_r²SCAN's_distance": 0.9, "against_ZBL": "all stop the atoms closer together"}}, {"energy_eV": 100, "distance_Å": {"r²SCAN": 0.862, "LDA": 0.858, "PBE0": 0.862, "ωB97M-V": 0.863, "Hartree–Fock": 0.865, "MP2": 0.862, "CCSD(T)": 0.863, "ZBL": 0.907, "Kr–C": 0.931, "Molière": 1.013}, "formulas'_errors_in_%_of_r²SCAN's_distance": {"ZBL": 5.3, "Kr–C": 8.0, "Molière": 17.5}, "of_the_methods_but_Hartree–Fock": {"spread_in_%_of_r²SCAN's_distance": 0.6, "against_ZBL": "all stop the atoms closer together"}}, {"energy_eV": 300, "distance_Å": {"r²SCAN": 0.644, "LDA": 0.642, "PBE0": 0.644, "ωB97M-V": 0.644, "Hartree–Fock": 0.646, "MP2": 0.645, "CCSD(T)": 0.645, "ZBL": 0.657, "Kr–C": 0.675, "Molière": 0.731}, "formulas'_errors_in_%_of_r²SCAN's_distance": {"ZBL": 2.1, "Kr–C": 4.8, "Molière": 13.6}, "of_the_methods_but_Hartree–Fock": {"spread_in_%_of_r²SCAN's_distance": 0.5, "against_ZBL": "all stop the atoms closer together"}}, {"energy_eV": 1000, "distance_Å": {"r²SCAN": 0.4295, "LDA": 0.4287, "PBE0": 0.4294, "ωB97M-V": 0.4296, "Hartree–Fock": 0.4299, "MP2": 0.4297, "CCSD(T)": 0.4296, "ZBL": 0.4357, "Kr–C": 0.4472, "Molière": 0.4663}, "formulas'_errors_in_%_of_r²SCAN's_distance": {"ZBL": 1.4, "Kr–C": 4.1, "Molière": 8.6}, "of_the_methods_but_Hartree–Fock": {"spread_in_%_of_r²SCAN's_distance": 0.2, "against_ZBL": "all stop the atoms closer together"}}, {"energy_eV": 3000, "distance_Å": {"r²SCAN": 0.2818, "LDA": 0.2815, "PBE0": 0.2818, "ωB97M-V": 0.2819, "Hartree–Fock": 0.282, "MP2": 0.2819, "CCSD(T)": 0.2819, "ZBL": 0.2804, "Kr–C": 0.2851, "Molière": 0.2846}, "formulas'_errors_in_%_of_r²SCAN's_distance": {"ZBL": -0.5, "Kr–C": 1.2, "Molière": 1.0}, "of_the_methods_but_Hartree–Fock": {"spread_in_%_of_r²SCAN's_distance": 0.2, "against_ZBL": "all stop the atoms farther apart"}}]}, "momentum_transfer_cross_section": {"about": "The classical scattering integral of 1 − cos θ over the impact area, at that energy in the centre-of-mass frame, by our own quadrature. A calculated curve counts only where it's positive, so the pair's attraction is left out. The nuclear stopping is the energy that the moving atom loses to one at rest, integrated over the impact area, and so is that area times half its loss in a head-on collision. It's for the elements' mean masses, and leaves out electronic stopping.", "values": [{"energy_eV": 100, "area_Å²": {"r²SCAN": 2.71, "LDA": 2.69, "PBE0": 2.71, "ωB97M-V": 2.72, "Hartree–Fock": 2.72, "MP2": 2.71, "CCSD(T)": 2.71, "ZBL": 3.14, "Kr–C": 3.31, "Molière": 3.88}, "formulas'_errors_in_%_of_r²SCAN's_area": {"ZBL": 15.9, "Kr–C": 22.2, "Molière": 43.4}, "nuclear_stopping": {"Ne on Ge": {"energy_in_the_laboratory_eV": 128, "eV_Å²": {"r²SCAN": 118.0, "ZBL": 137.0}}, "Ge on Ne": {"energy_in_the_laboratory_eV": 460, "eV_Å²": {"r²SCAN": 424.0, "ZBL": 491.0}}}}, {"energy_eV": 300, "area_Å²": {"r²SCAN": 1.63, "LDA": 1.61, "PBE0": 1.62, "ωB97M-V": 1.63, "Hartree–Fock": 1.63, "MP2": 1.63, "CCSD(T)": 1.63, "ZBL": 1.71, "Kr–C": 1.81, "Molière": 2.14}, "formulas'_errors_in_%_of_r²SCAN's_area": {"ZBL": 5.4, "Kr–C": 11.2, "Molière": 31.9}, "nuclear_stopping": {"Ne on Ge": {"energy_in_the_laboratory_eV": 383, "eV_Å²": {"r²SCAN": 212.0, "ZBL": 223.0}}, "Ge on Ne": {"energy_in_the_laboratory_eV": 1380, "eV_Å²": {"r²SCAN": 763.0, "ZBL": 804.0}}}}, {"energy_eV": 1000, "area_Å²": {"r²SCAN": 0.767, "LDA": 0.763, "PBE0": 0.766, "ωB97M-V": 0.767, "Hartree–Fock": 0.769, "MP2": 0.768, "CCSD(T)": 0.768, "ZBL": 0.792, "Kr–C": 0.837, "Molière": 0.948}, "formulas'_errors_in_%_of_r²SCAN's_area": {"ZBL": 3.3, "Kr–C": 9.1, "Molière": 23.6}, "nuclear_stopping": {"Ne on Ge": {"energy_in_the_laboratory_eV": 1278, "eV_Å²": {"r²SCAN": 334.0, "ZBL": 345.0}}, "Ge on Ne": {"energy_in_the_laboratory_eV": 4599, "eV_Å²": {"r²SCAN": 1200.0, "ZBL": 1240.0}}}}, {"energy_eV": 3000, "area_Å²": {"r²SCAN": 0.348, "LDA": 0.347, "PBE0": 0.348, "ωB97M-V": 0.348, "Hartree–Fock": 0.348, "MP2": 0.348, "CCSD(T)": 0.348, "ZBL": 0.35, "Kr–C": 0.366, "Molière": 0.382}, "formulas'_errors_in_%_of_r²SCAN's_area": {"ZBL": 0.6, "Kr–C": 5.2, "Molière": 9.7}, "nuclear_stopping": {"Ne on Ge": {"energy_in_the_laboratory_eV": 3834, "eV_Å²": {"r²SCAN": 454.0, "ZBL": 456.0}}, "Ge on Ne": {"energy_in_the_laboratory_eV": 13797, "eV_Å²": {"r²SCAN": 1630.0, "ZBL": 1640.0}}}}]}, "electronic_states": {"about": "In r²SCAN. The screening is the energy as a share of the bare nuclei's repulsion. The spin is the excess of electrons with one spin over those with the other, or 2S. Where S² is well over S(S + 1), the determinant mixes several spin states, and its spin needn't be the true ground state's. Other methods' spins are given where their lowest configuration's differs. A dipole is positive if the second atom's end is. The next configuration's energy is over the lowest's, and is given only where one that was run lies within 1 eV. It has to differ in its numbers of σ, π, δ or φ electrons, or of doubly filled orbitals.", "values": [{"distance_Å": 0.15, "screening": 0.348, "electrons": "18 σ, 20 π, 4 δ", "spin": 0, "S²": 0.0, "highest_filled_level_eV": -3.12, "dipole_D": -6.27, "spin_in_other_methods": {"Hartree–Fock": 2}, "next_configuration_eV": 0.92, "starts_tried": 14}, {"distance_Å": 0.2, "screening": 0.266, "electrons": "18 σ, 20 π, 4 δ", "spin": 0, "S²": 0.0, "highest_filled_level_eV": -3.52, "dipole_D": -5.79, "starts_tried": 15}, {"distance_Å": 0.25, "screening": 0.213, "electrons": "20 σ, 18 π, 4 δ", "spin": 2, "S²": 2.01, "highest_filled_level_eV": -2.67, "dipole_D": -4.03, "starts_tried": 20}, {"distance_Å": 0.3, "screening": 0.168, "electrons": "20 σ, 18 π, 4 δ", "spin": 2, "S²": 2.01, "highest_filled_level_eV": -3.08, "dipole_D": -2.86, "starts_tried": 16}, {"distance_Å": 0.35, "screening": 0.133, "electrons": "20 σ, 18 π, 4 δ", "spin": 2, "S²": 2.0, "highest_filled_level_eV": -3.49, "dipole_D": -1.82, "starts_tried": 15}, {"distance_Å": 0.4, "screening": 0.106, "electrons": "20 σ, 18 π, 4 δ", "spin": 2, "S²": 2.0, "highest_filled_level_eV": -4.29, "dipole_D": -0.32, "starts_tried": 12}, {"distance_Å": 0.45, "screening": 0.0855, "electrons": "20 σ, 18 π, 4 δ", "spin": 2, "S²": 2.01, "highest_filled_level_eV": -4.8, "dipole_D": 0.99, "next_configuration_eV": 0.94, "starts_tried": 15}, {"distance_Å": 0.5, "screening": 0.0699, "electrons": "19 σ, 19 π, 4 δ", "spin": 2, "S²": 2.01, "highest_filled_level_eV": -4.3, "dipole_D": -0.02, "next_configuration_eV": 0.54, "starts_tried": 15}, {"distance_Å": 0.6, "screening": 0.0485, "electrons": "18 σ, 20 π, 4 δ", "spin": 0, "S²": 0.0, "highest_filled_level_eV": -4.45, "dipole_D": -2.97, "next_configuration_eV": 0.51, "starts_tried": 9}, {"distance_Å": 0.7, "screening": 0.0348, "electrons": "20 σ, 18 π, 4 δ", "spin": 2, "S²": 2.08, "highest_filled_level_eV": -4.11, "dipole_D": -3.66, "spin_in_other_methods": {"Hartree–Fock": 4}, "next_configuration_eV": 0.12, "starts_tried": 17}, {"distance_Å": 0.8, "screening": 0.0239, "electrons": "20 σ, 18 π, 4 δ", "spin": 2, "S²": 2.01, "highest_filled_level_eV": -4.45, "dipole_D": -4.21, "starts_tried": 13}, {"distance_Å": 0.9, "screening": 0.016, "electrons": "20 σ, 18 π, 4 δ", "spin": 2, "S²": 2.01, "highest_filled_level_eV": -4.11, "dipole_D": -4.16, "starts_tried": 11}, {"distance_Å": 1.0, "screening": 0.0106, "electrons": "20 σ, 18 π, 4 δ", "spin": 2, "S²": 2.01, "highest_filled_level_eV": -4.0, "dipole_D": -4.11, "starts_tried": 10}, {"distance_Å": 1.1, "screening": 0.0071, "electrons": "20 σ, 18 π, 4 δ", "spin": 2, "S²": 2.01, "highest_filled_level_eV": -3.96, "dipole_D": -4.02, "starts_tried": 10}, {"distance_Å": 1.2, "screening": 0.00478, "electrons": "20 σ, 18 π, 4 δ", "spin": 2, "S²": 2.01, "highest_filled_level_eV": -3.97, "dipole_D": -3.87, "starts_tried": 10}, {"distance_Å": 1.3, "screening": 0.00327, "electrons": "20 σ, 18 π, 4 δ", "spin": 2, "S²": 2.01, "highest_filled_level_eV": -4.01, "dipole_D": -3.64, "starts_tried": 10}, {"distance_Å": 1.4, "screening": 0.00226, "electrons": "20 σ, 18 π, 4 δ", "spin": 2, "S²": 2.01, "highest_filled_level_eV": -4.06, "dipole_D": -3.35, "starts_tried": 10}, {"distance_Å": 1.5, "screening": 0.00158, "electrons": "20 σ, 18 π, 4 δ", "spin": 2, "S²": 2.01, "highest_filled_level_eV": -4.11, "dipole_D": -3.03, "starts_tried": 10}, {"distance_Å": 1.6, "screening": 0.00111, "electrons": "20 σ, 18 π, 4 δ", "spin": 2, "S²": 2.01, "highest_filled_level_eV": -4.17, "dipole_D": -2.69, "starts_tried": 10}, {"distance_Å": 1.8, "screening": 0.000553, "electrons": "20 σ, 18 π, 4 δ", "spin": 2, "S²": 2.01, "highest_filled_level_eV": -4.28, "dipole_D": -2.02, "starts_tried": 10}, {"distance_Å": 2.0, "screening": 0.000267, "electrons": "20 σ, 18 π, 4 δ", "spin": 2, "S²": 2.01, "highest_filled_level_eV": -4.39, "dipole_D": -1.45, "starts_tried": 10}, {"distance_Å": 2.2, "screening": 0.000119, "electrons": "20 σ, 18 π, 4 δ", "spin": 2, "S²": 2.01, "highest_filled_level_eV": -4.48, "dipole_D": -0.99, "next_configuration_eV": 0.89, "starts_tried": 10}, {"distance_Å": 2.4, "screening": 4.46e-05, "electrons": "20 σ, 18 π, 4 δ", "spin": 2, "S²": 2.01, "highest_filled_level_eV": -4.55, "dipole_D": -0.66, "next_configuration_eV": 0.56, "starts_tried": 10}, {"distance_Å": 2.6, "screening": 9.2e-06, "electrons": "20 σ, 18 π, 4 δ", "spin": 2, "S²": 2.0, "highest_filled_level_eV": -4.6, "dipole_D": -0.43, "next_configuration_eV": 0.35, "starts_tried": 10}]}, "convergence_with_the_basis": [{"distance_Å": 0.3, "r²SCAN_eV": {"double_zeta": 2615.3, "triple_zeta": 2584.8, "quadruple_zeta": 2582.8}, "triple_over_quadruple_in_%": 0.1}, {"distance_Å": 0.6, "r²SCAN_eV": {"double_zeta": 377.7, "triple_zeta": 372.8, "quadruple_zeta": 372.4}, "triple_over_quadruple_in_%": 0.1}, {"distance_Å": 1.1, "r²SCAN_eV": {"double_zeta": 29.93, "triple_zeta": 29.73, "quadruple_zeta": 29.69}, "triple_over_quadruple_in_%": 0.1}, {"distance_Å": 1.6, "r²SCAN_eV": {"double_zeta": 3.257, "triple_zeta": 3.2, "quadruple_zeta": 3.191}, "triple_over_quadruple_in_%": 0.3}], "against_VASP": {"about": "How close VASP's PAW files can come. These are other runs than those above: r²SCAN without spin and with Fermi smearing of 0.3 eV, for the pair and its atoms, so that both codes treat spin and occupations alike. The values are free energies. VASP had its PBE-made files, a cubic box of 11 Å and the stated cutoff. Its error is against PySCF with all electrons, and includes those of its frozen cores, its overlapping spheres, its cutoff and its box, and that of PySCF's basis. The box's reached 3.5% in tests with Cs, at 3 eV. VASP's error is given as a percentage only where the all-electron repulsion is over 3 eV. A null is a run that didn't converge or finish, as VASP's may not where its spheres overlap far.", "values": [{"distance_Å": 0.7, "all_electrons_eV": 228.7, "VASP_eV": {"Ne and Ge at 400 eV": 156.0, "Ne and Ge_d at 400 eV": 202.9, "Ne_GW and Ge_sv_GW at 900 eV": 369.7}, "error_in_%": {"Ne and Ge at 400 eV": -31.8, "Ne and Ge_d at 400 eV": -11.3, "Ne_GW and Ge_sv_GW at 900 eV": 61.6}}, {"distance_Å": 0.8, "all_electrons_eV": 138.1, "VASP_eV": {"Ne and Ge at 400 eV": 93.97, "Ne and Ge_d at 400 eV": 110.6, "Ne_GW and Ge_sv_GW at 900 eV": 198.8}, "error_in_%": {"Ne and Ge at 400 eV": -31.9, "Ne and Ge_d at 400 eV": -19.9, "Ne_GW and Ge_sv_GW at 900 eV": 44.0}}, {"distance_Å": 0.9, "all_electrons_eV": 82.22, "VASP_eV": {"Ne and Ge at 400 eV": 57.48, "Ne and Ge_d at 400 eV": 60.94, "Ne_GW and Ge_sv_GW at 900 eV": 107.6}, "error_in_%": {"Ne and Ge at 400 eV": -30.1, "Ne and Ge_d at 400 eV": -25.9, "Ne_GW and Ge_sv_GW at 900 eV": 30.9}}, {"distance_Å": 1.0, "all_electrons_eV": 49.24, "VASP_eV": {"Ne and Ge at 400 eV": 36.68, "Ne and Ge_d at 400 eV": 35.61, "Ne_GW and Ge_sv_GW at 900 eV": 59.36}, "error_in_%": {"Ne and Ge at 400 eV": -25.5, "Ne and Ge_d at 400 eV": -27.7, "Ne_GW and Ge_sv_GW at 900 eV": 20.6}}, {"distance_Å": 1.1, "all_electrons_eV": 29.95, "VASP_eV": {"Ne and Ge at 400 eV": 24.6, "Ne and Ge_d at 400 eV": 22.65, "Ne_GW and Ge_sv_GW at 900 eV": 33.67}, "error_in_%": {"Ne and Ge at 400 eV": -17.9, "Ne and Ge_d at 400 eV": -24.4, "Ne_GW and Ge_sv_GW at 900 eV": 12.4}}, {"distance_Å": 1.2, "all_electrons_eV": 18.59, "VASP_eV": {"Ne and Ge at 400 eV": 17.04, "Ne and Ge_d at 400 eV": 15.46, "Ne_GW and Ge_sv_GW at 900 eV": 19.8}, "error_in_%": {"Ne and Ge at 400 eV": -8.4, "Ne and Ge_d at 400 eV": -16.8, "Ne_GW and Ge_sv_GW at 900 eV": 6.5}}, {"distance_Å": 1.3, "all_electrons_eV": 11.81, "VASP_eV": {"Ne and Ge at 400 eV": 11.86, "Ne and Ge_d at 400 eV": 10.91, "Ne_GW and Ge_sv_GW at 900 eV": 12.19}, "error_in_%": {"Ne and Ge at 400 eV": 0.4, "Ne and Ge_d at 400 eV": -7.6, "Ne_GW and Ge_sv_GW at 900 eV": 3.2}}, {"distance_Å": 1.4, "all_electrons_eV": 7.672, "VASP_eV": {"Ne and Ge at 400 eV": 8.119, "Ne and Ge_d at 400 eV": 7.655, "Ne_GW and Ge_sv_GW at 900 eV": 7.84}, "error_in_%": {"Ne and Ge at 400 eV": 5.8, "Ne and Ge_d at 400 eV": -0.2, "Ne_GW and Ge_sv_GW at 900 eV": 2.2}}, {"distance_Å": 1.5, "all_electrons_eV": 5.095, "VASP_eV": {"Ne and Ge at 400 eV": 5.461, "Ne and Ge_d at 400 eV": 5.271, "Ne_GW and Ge_sv_GW at 900 eV": 5.213}, "error_in_%": {"Ne and Ge at 400 eV": 7.2, "Ne and Ge_d at 400 eV": 3.4, "Ne_GW and Ge_sv_GW at 900 eV": 2.3}}, {"distance_Å": 1.6, "all_electrons_eV": 3.453, "VASP_eV": {"Ne and Ge at 400 eV": 3.645, "Ne and Ge_d at 400 eV": 3.59, "Ne_GW and Ge_sv_GW at 900 eV": 3.539}, "error_in_%": {"Ne and Ge at 400 eV": 5.6, "Ne and Ge_d at 400 eV": 4.0, "Ne_GW and Ge_sv_GW at 900 eV": 2.5}}, {"distance_Å": 1.8, "all_electrons_eV": 1.678, "VASP_eV": {"Ne and Ge at 400 eV": 1.71, "Ne and Ge_d at 400 eV": 1.723, "Ne_GW and Ge_sv_GW at 900 eV": 1.709}}, {"distance_Å": 2.0, "all_electrons_eV": 0.88, "VASP_eV": {"Ne and Ge at 400 eV": 0.88, "Ne and Ge_d at 400 eV": 0.899, "Ne_GW and Ge_sv_GW at 900 eV": 0.89}}]}, "notes_on_the_results": {"doubts": ["At 0.7 Å a coupled-cluster amplitude is over 0.25, so one determinant describes the pair poorly, and MP2 and CCSD(T) are less sure there."]}, "run_times": ["a free atom's levels in PySCF, in r²SCAN and then Hartree–Fock, to choose its frozen core, 2 runs (1 atoms): 2 to 3 s each on 16 vCPUs (AMD EPYC).", "all-electron runs of a free atom in PySCF: a search of its configurations in r²SCAN, and then LDA, PBE0, ωB97M-V, Hartree–Fock, MP2 and CCSD(T), 2 runs (1 atoms): 15 to 30 s each on 16 vCPUs (AMD EPYC).", "all-electron runs of the pair at each distance in PySCF: a search of its configurations in r²SCAN, and then LDA, PBE0, ωB97M-V, Hartree–Fock, MP2 and CCSD(T) (2 atoms): 2,023 s on 16 vCPUs (AMD EPYC).", "a search of the pair's configurations, in all-electron Hartree–Fock in PySCF (2 atoms): 183 s on 16 vCPUs (Intel Xeon).", "all-electron r²SCAN single points without spin in PySCF, of the pair and its atoms (2 atoms): 51 s on 16 vCPUs (AMD EPYC)."]}